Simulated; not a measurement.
{"series": "exchange with a surface group, as the face changes (reaction: NH₃(g) + C₂H₅* → NH₂* + C₂H₆(g); crystal: AlN; cover of the other sites: none; other atom's group: H; at a surface Al atom)", "what_changes": "the face", "about": "These values are gathered from the members' own records, and the series may have further members that aren't given here. A pair of members is compared in the methods that have both. The methods disagree on it if two put it in opposite orders, each by more than any stated margin, and it's otherwise too close to tell if one is within that margin. Signs are counted likewise. A percentage is null where the mean size is within the margin. Agreement between methods doesn't show that they're right.", "quantities": [{"quantity": "the barrier from the lowest earlier minimum on the surface to the saddle, in eV", "methods_and_checks": ["Plane-wave PAW DFT on slabs in VASP 6.6.1, with no zero-point terms. A learned potential proposed the structures, r²SCAN+rVV10 converged them, and any other method is a single point on those. This sort of step hasn't been checked against measurements. Where 17 of our saddles' energies from the gas were set against experiments, mostly for small molecules on silicon and metals, r²SCAN+rVV10 was off by 0.38 eV on average (70% of their mean size), and too low in 16. On the same structures the error was 0.30 eV (55%) in rev-vdW-DF2, 0.28 eV (51%) in RPBE. These checks, and any counts of repeated searches, are from calculations in our DFT code, another code. On our DFT code's structures for 81 cases, VASP's barriers and energies differed from that code's by a mean 0.016 eV in r²SCAN+rVV10 (1.4% of their mean size), by 0.009 eV or less in HSE06-D3(BJ) and RPBE (under 1%), and by 0.031 eV in rev-vdW-DF2 (3%). In the 38 quickest of 64 cases that were repeated whole, r²SCAN+rVV10's values differed by a median 0.013 eV (1%). But three of those searches ended with another path or site, and had values up to fourfold, or 1.5 eV, apart. RPBE has no dispersion term, so can put a state that dispersion binds, as it does a large adsorbed molecule, far too high. The methods' agreement is therefore also counted without it."], "members": [{"member": "(10-10)", "note": "Its own record lists a doubt. It counts from the gas bound at another site.", "r²SCAN+rVV10": 1.26, "HSE06-D3(BJ)": 1.37, "rev-vdW-DF2": 1.21, "RPBE": 1.15}, {"member": "(11-20)", "note": "Its own record lists a doubt. It counts from the gas bound at another site.", "r²SCAN+rVV10": 1.74, "HSE06-D3(BJ)": 1.86, "rev-vdW-DF2": 1.68, "RPBE": 1.63}], "agreement": {"margin": 0.03, "all methods but RPBE": {"on_each_member's_sign": {"agree": 2, "disagree": 0}, "on_each_pair's_order": {"agree": 1, "disagree": 0}}, "all methods": {"on_each_member's_sign": {"agree": 2, "disagree": 0}, "on_each_pair's_order": {"agree": 1, "disagree": 0}}, "HSE06-D3(BJ) against r²SCAN+rVV10": {"on_each_member's_sign": {"agree": 2, "disagree": 0}, "on_each_pair's_order": {"agree": 1, "disagree": 0}, "mean_difference": 0.115, "mean_absolute_difference_as_percent_of_the_mean_size": 7.7, "mean_absolute_difference_in_changes_between_members_as_percent_of_their_mean_size": 2.1}, "rev-vdW-DF2 against r²SCAN+rVV10": {"on_each_member's_sign": {"agree": 2, "disagree": 0}, "on_each_pair's_order": {"agree": 1, "disagree": 0}, "mean_difference": -0.055, "mean_absolute_difference_as_percent_of_the_mean_size": 3.7, "mean_absolute_difference_in_changes_between_members_as_percent_of_their_mean_size": 2.1}, "RPBE against r²SCAN+rVV10": {"on_each_member's_sign": {"agree": 2, "disagree": 0}, "on_each_pair's_order": {"agree": 1, "disagree": 0}, "mean_difference": -0.11, "mean_absolute_difference_as_percent_of_the_mean_size": 7.3, "mean_absolute_difference_in_changes_between_members_as_percent_of_their_mean_size": 0.0}}}, {"quantity": "the largest rise on the whole way from the reactants to the products, any desorption included, in eV", "methods_and_checks": ["Plane-wave PAW DFT on slabs in VASP 6.6.1, with no zero-point terms. A learned potential proposed the structures, r²SCAN+rVV10 converged them, and any other method is a single point on those. This sort of step hasn't been checked against measurements. Where 17 of our saddles' energies from the gas were set against experiments, mostly for small molecules on silicon and metals, r²SCAN+rVV10 was off by 0.38 eV on average (70% of their mean size), and too low in 16. On the same structures the error was 0.30 eV (55%) in rev-vdW-DF2, 0.28 eV (51%) in RPBE. These checks, and any counts of repeated searches, are from calculations in our DFT code, another code. On our DFT code's structures for 81 cases, VASP's barriers and energies differed from that code's by a mean 0.016 eV in r²SCAN+rVV10 (1.4% of their mean size), by 0.009 eV or less in HSE06-D3(BJ) and RPBE (under 1%), and by 0.031 eV in rev-vdW-DF2 (3%). In the 38 quickest of 64 cases that were repeated whole, r²SCAN+rVV10's values differed by a median 0.013 eV (1%). But three of those searches ended with another path or site, and had values up to fourfold, or 1.5 eV, apart. RPBE has no dispersion term, so can put a state that dispersion binds, as it does a large adsorbed molecule, far too high. The methods' agreement is therefore also counted without it."], "members": [{"member": "(10-10)", "note": "Its own record lists a doubt. It counts from the gas bound at another site.", "r²SCAN+rVV10": 1.26, "HSE06-D3(BJ)": 1.37, "rev-vdW-DF2": 1.21, "RPBE": 1.15}, {"member": "(11-20)", "note": "Its own record lists a doubt. It counts from the gas bound at another site.", "r²SCAN+rVV10": 1.74, "HSE06-D3(BJ)": 1.86, "rev-vdW-DF2": 1.68, "RPBE": 1.63}], "agreement": {"margin": 0.03, "all methods but RPBE": {"on_each_member's_sign": {"agree": 2, "disagree": 0}, "on_each_pair's_order": {"agree": 1, "disagree": 0}}, "all methods": {"on_each_member's_sign": {"agree": 2, "disagree": 0}, "on_each_pair's_order": {"agree": 1, "disagree": 0}}, "HSE06-D3(BJ) against r²SCAN+rVV10": {"on_each_member's_sign": {"agree": 2, "disagree": 0}, "on_each_pair's_order": {"agree": 1, "disagree": 0}, "mean_difference": 0.115, "mean_absolute_difference_as_percent_of_the_mean_size": 7.7, "mean_absolute_difference_in_changes_between_members_as_percent_of_their_mean_size": 2.1}, "rev-vdW-DF2 against r²SCAN+rVV10": {"on_each_member's_sign": {"agree": 2, "disagree": 0}, "on_each_pair's_order": {"agree": 1, "disagree": 0}, "mean_difference": -0.055, "mean_absolute_difference_as_percent_of_the_mean_size": 3.7, "mean_absolute_difference_in_changes_between_members_as_percent_of_their_mean_size": 2.1}, "RPBE against r²SCAN+rVV10": {"on_each_member's_sign": {"agree": 2, "disagree": 0}, "on_each_pair's_order": {"agree": 1, "disagree": 0}, "mean_difference": -0.11, "mean_absolute_difference_as_percent_of_the_mean_size": 7.3, "mean_absolute_difference_in_changes_between_members_as_percent_of_their_mean_size": 0.0}}}, {"quantity": "the saddle's energy from the gas, in eV", "methods_and_checks": ["Plane-wave PAW DFT on slabs in VASP 6.6.1, with no zero-point terms. A learned potential proposed the structures, r²SCAN+rVV10 converged them, and any other method is a single point on those. This sort of step hasn't been checked against measurements. Where 17 of our saddles' energies from the gas were set against experiments, mostly for small molecules on silicon and metals, r²SCAN+rVV10 was off by 0.38 eV on average (70% of their mean size), and too low in 16. On the same structures the error was 0.30 eV (55%) in rev-vdW-DF2, 0.28 eV (51%) in RPBE. These checks, and any counts of repeated searches, are from calculations in our DFT code, another code. On our DFT code's structures for 81 cases, VASP's barriers and energies differed from that code's by a mean 0.016 eV in r²SCAN+rVV10 (1.4% of their mean size), by 0.009 eV or less in HSE06-D3(BJ) and RPBE (under 1%), and by 0.031 eV in rev-vdW-DF2 (3%). In the 38 quickest of 64 cases that were repeated whole, r²SCAN+rVV10's values differed by a median 0.013 eV (1%). But three of those searches ended with another path or site, and had values up to fourfold, or 1.5 eV, apart. RPBE has no dispersion term, so can put a state that dispersion binds, as it does a large adsorbed molecule, far too high. The methods' agreement is therefore also counted without it."], "members": [{"member": "(10-10)", "note": "Its own record lists a doubt.", "r²SCAN+rVV10": -0.79, "HSE06-D3(BJ)": -0.68, "rev-vdW-DF2": -0.71, "RPBE": -0.26}, {"member": "(11-20)", "note": "Its own record lists a doubt.", "r²SCAN+rVV10": -0.43, "HSE06-D3(BJ)": -0.31, "rev-vdW-DF2": -0.33, "RPBE": 0.16}], "agreement": {"margin": 0.03, "all methods but RPBE": {"on_each_member's_sign": {"agree": 2, "disagree": 0}, "on_each_pair's_order": {"agree": 1, "disagree": 0}}, "all methods": {"on_each_member's_sign": {"agree": 1, "disagree": 1}, "on_each_pair's_order": {"agree": 1, "disagree": 0}}, "HSE06-D3(BJ) against r²SCAN+rVV10": {"on_each_member's_sign": {"agree": 2, "disagree": 0}, "on_each_pair's_order": {"agree": 1, "disagree": 0}, "mean_difference": 0.115, "mean_absolute_difference_as_percent_of_the_mean_size": 18.9, "mean_absolute_difference_in_changes_between_members_as_percent_of_their_mean_size": 2.8}, "rev-vdW-DF2 against r²SCAN+rVV10": {"on_each_member's_sign": {"agree": 2, "disagree": 0}, "on_each_pair's_order": {"agree": 1, "disagree": 0}, "mean_difference": 0.09, "mean_absolute_difference_as_percent_of_the_mean_size": 14.8, "mean_absolute_difference_in_changes_between_members_as_percent_of_their_mean_size": 5.6}, "RPBE against r²SCAN+rVV10": {"on_each_member's_sign": {"agree": 1, "disagree": 1}, "on_each_pair's_order": {"agree": 1, "disagree": 0}, "mean_difference": 0.56, "mean_absolute_difference_as_percent_of_the_mean_size": 91.8, "mean_absolute_difference_in_changes_between_members_as_percent_of_their_mean_size": 16.7}}}, {"quantity": "the adsorption energy, in eV", "methods_and_checks": ["Plane-wave PAW DFT on slabs in VASP 6.6.1, with no zero-point terms. A learned potential proposed the structures, r²SCAN+rVV10 converged them, and any other method is a single point on those. This sort of step hasn't been checked against measurements. Where 17 of our saddles' energies from the gas were set against experiments, mostly for small molecules on silicon and metals, r²SCAN+rVV10 was off by 0.38 eV on average (70% of their mean size), and too low in 16. On the same structures the error was 0.30 eV (55%) in rev-vdW-DF2, 0.28 eV (51%) in RPBE. These checks, and any counts of repeated searches, are from calculations in our DFT code, another code. On our DFT code's structures for 81 cases, VASP's barriers and energies differed from that code's by a mean 0.016 eV in r²SCAN+rVV10 (1.4% of their mean size), by 0.009 eV or less in HSE06-D3(BJ) and RPBE (under 1%), and by 0.031 eV in rev-vdW-DF2 (3%). In the 38 quickest of 64 cases that were repeated whole, r²SCAN+rVV10's values differed by a median 0.013 eV (1%). But three of those searches ended with another path or site, and had values up to fourfold, or 1.5 eV, apart. RPBE has no dispersion term, so can put a state that dispersion binds, as it does a large adsorbed molecule, far too high. The methods' agreement is therefore also counted without it."], "members": [{"member": "(10-10)", "note": "Its own record lists a doubt.", "r²SCAN+rVV10": -2.06, "HSE06-D3(BJ)": -2.04, "rev-vdW-DF2": -1.92, "RPBE": -1.41}, {"member": "(11-20)", "note": "Its own record lists a doubt.", "r²SCAN+rVV10": -2.17, "HSE06-D3(BJ)": -2.17, "rev-vdW-DF2": -2.02, "RPBE": -1.47}], "agreement": {"margin": 0.03, "all methods but RPBE": {"on_each_member's_sign": {"agree": 2, "disagree": 0}, "on_each_pair's_order": {"agree": 1, "disagree": 0}}, "all methods": {"on_each_member's_sign": {"agree": 2, "disagree": 0}, "on_each_pair's_order": {"agree": 1, "disagree": 0}}, "HSE06-D3(BJ) against r²SCAN+rVV10": {"on_each_member's_sign": {"agree": 2, "disagree": 0}, "on_each_pair's_order": {"agree": 1, "disagree": 0}, "mean_difference": 0.01, "mean_absolute_difference_as_percent_of_the_mean_size": 0.5, "mean_absolute_difference_in_changes_between_members_as_percent_of_their_mean_size": 18.2}, "rev-vdW-DF2 against r²SCAN+rVV10": {"on_each_member's_sign": {"agree": 2, "disagree": 0}, "on_each_pair's_order": {"agree": 1, "disagree": 0}, "mean_difference": 0.145, "mean_absolute_difference_as_percent_of_the_mean_size": 6.9, "mean_absolute_difference_in_changes_between_members_as_percent_of_their_mean_size": 9.1}, "RPBE against r²SCAN+rVV10": {"on_each_member's_sign": {"agree": 2, "disagree": 0}, "on_each_pair's_order": {"agree": 1, "disagree": 0}, "mean_difference": 0.675, "mean_absolute_difference_as_percent_of_the_mean_size": 31.9, "mean_absolute_difference_in_changes_between_members_as_percent_of_their_mean_size": 45.5}}}, {"quantity": "the reaction energy, in eV", "methods_and_checks": ["Plane-wave PAW DFT on slabs in VASP 6.6.1, with no zero-point terms. A learned potential proposed the structures, r²SCAN+rVV10 converged them, and any other method is a single point on those. This sort of step hasn't been checked against measurements. Where 17 of our saddles' energies from the gas were set against experiments, mostly for small molecules on silicon and metals, r²SCAN+rVV10 was off by 0.38 eV on average (70% of their mean size), and too low in 16. On the same structures the error was 0.30 eV (55%) in rev-vdW-DF2, 0.28 eV (51%) in RPBE. These checks, and any counts of repeated searches, are from calculations in our DFT code, another code. On our DFT code's structures for 81 cases, VASP's barriers and energies differed from that code's by a mean 0.016 eV in r²SCAN+rVV10 (1.4% of their mean size), by 0.009 eV or less in HSE06-D3(BJ) and RPBE (under 1%), and by 0.031 eV in rev-vdW-DF2 (3%). In the 38 quickest of 64 cases that were repeated whole, r²SCAN+rVV10's values differed by a median 0.013 eV (1%). But three of those searches ended with another path or site, and had values up to fourfold, or 1.5 eV, apart. RPBE has no dispersion term, so can put a state that dispersion binds, as it does a large adsorbed molecule, far too high. The methods' agreement is therefore also counted without it."], "members": [{"member": "(10-10)", "note": "Its own record lists a doubt.", "r²SCAN+rVV10": -1.14, "HSE06-D3(BJ)": -0.98, "rev-vdW-DF2": -1.15, "RPBE": -1.32}, {"member": "(11-20)", "note": "Its own record lists a doubt.", "r²SCAN+rVV10": -1.01, "HSE06-D3(BJ)": -0.9, "rev-vdW-DF2": -0.99, "RPBE": -1.06}], "agreement": {"margin": 0.03, "all methods but RPBE": {"on_each_member's_sign": {"agree": 2, "disagree": 0}, "on_each_pair's_order": {"agree": 1, "disagree": 0}}, "all methods": {"on_each_member's_sign": {"agree": 2, "disagree": 0}, "on_each_pair's_order": {"agree": 1, "disagree": 0}}, "HSE06-D3(BJ) against r²SCAN+rVV10": {"on_each_member's_sign": {"agree": 2, "disagree": 0}, "on_each_pair's_order": {"agree": 1, "disagree": 0}, "mean_difference": 0.135, "mean_absolute_difference_as_percent_of_the_mean_size": 12.6, "mean_absolute_difference_in_changes_between_members_as_percent_of_their_mean_size": 38.5}, "rev-vdW-DF2 against r²SCAN+rVV10": {"on_each_member's_sign": {"agree": 2, "disagree": 0}, "on_each_pair's_order": {"agree": 1, "disagree": 0}, "mean_difference": 0.005, "mean_absolute_difference_as_percent_of_the_mean_size": 1.4, "mean_absolute_difference_in_changes_between_members_as_percent_of_their_mean_size": 23.1}, "RPBE against r²SCAN+rVV10": {"on_each_member's_sign": {"agree": 2, "disagree": 0}, "on_each_pair's_order": {"agree": 1, "disagree": 0}, "mean_difference": -0.115, "mean_absolute_difference_as_percent_of_the_mean_size": 10.7, "mean_absolute_difference_in_changes_between_members_as_percent_of_their_mean_size": 100.0}}}]}